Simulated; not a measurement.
{"formula": "BiGa2Al(BO3)4", "space_group": "C2", "property": "large polarons", "method": {"name": "r²SCAN, by Fröhlich's model and Feynman's solution of it, from the band masses, the Born charges and the vibrations at Γ", "program": "dft", "known_error": "In our tests on six simple semiconductors and halides, the electrons' coupling lay within 20% of the value that follows from measurements in five (listed by Devreese, arXiv:cond-mat/0004497) and was half of it in CuCl (whose measured phonon we took from memory), and holes, edges of d or f bands and compounds of Pb, Bi or Po weren't tested."}, "notes": ["Spin–orbit coupling is left out. Where an edge is made of the levels of Bi, other than s levels, it can change that carrier's mass severalfold, and the other values change with the mass.", "Masses are in electron masses, at the polar phonons' energy from each band edge, and α is the Fröhlich coupling. The model leaves out short-range forces, which can trap a carrier whatever its α.", "Here k is in the reciprocal vectors of the cell that is given.", "The remaining notes are on the crystal's structure and ground state.", "With spin–orbit coupling a gap in r²SCAN is usually too narrow, so it needn't be nearer the real one than the gap without."], "structure": {"cell": {"a": 7.351, "b": 9.45, "c": 6.007, "beta": 113.42}, "sites": [["Bi", "2a", 0, -0.0005, 0], ["Ga", "4c", 0.2248, 0.2219, 0.5557], ["Al", "2a", 0, 0.554, 0], ["B", "2b", 0, 0.4998, 0.5], ["B", "2b", 0, 0.9442, 0.5], ["B", "4c", 0.222, 0.2776, 0.0556], ["O", "2b", 0, 0.0896, 0.5], ["O", "2b", 0, 0.3535, 0.5], ["O", "4c", 0.0672, 0.5717, 0.3461], ["O", "4c", 0.0919, 0.8763, 0.3731], ["O", "4c", 0.1719, 0.2013, 0.2169], ["O", "4c", 0.1975, 0.421, 0.0286], ["O", "4c", 0.1999, 0.7031, 0.0842]], "relaxed_in": "r²SCAN", "starting_structure": "a calculated one from the Materials Project"}, "values": {"electron_frohlich_coupling": 3.22, "electron_polaron_binding_meV": 213, "electron_polaron_mass_m_e": 2.2, "hole_frohlich_coupling": 4.32, "hole_polaron_binding_meV": 290, "hole_polaron_mass_m_e": 6.0, "mean_longitudinal_polar_phonon_meV": 64}, "ground_state": {"method": "r²SCAN", "program": "dft", "energy_above_hull_meV_per_atom": 8, "magnetic_order": "none"}, "notes_on_the_results": {"notes": ["ε∞ is 3.63 and ε₀ is 13.0, and 1/ε∞ − 1/ε₀, as a mean over directions, is 0.199. The longitudinal polar modes that screen most lie between 19 and 176 meV. One mean stands for them only roughly.", "Electrons, at the zone-boundary point k = (0.5, 0.5, −0.5): the conductivity mass is 1.1, and α uses ⟨√m⟩² = 1.0. Summed over the polar modes, α is 3.22, and with a mean phonon of 63 meV the length √(ħ/2mω) is 7.6 Å. The polaron is bound by 213 meV, and its mass is 2.2. Another valley at a point near the zone-boundary point k = (0, 1, 0), 0.12 eV further from the gap, is left out.", "Holes, at a point near k = (0.72, 0, −0.63): the conductivity mass is 2.0, and α uses ⟨√m⟩² = 1.9. Summed over the polar modes, α is 4.32, and with a mean phonon of 63 meV the length √(ħ/2mω) is 5.7 Å. The polaron is bound by 290 meV, and its mass is 6.0. So heavy a carrier, with so short a length, may really be a small polaron, which this model doesn't describe. At 0.35 Å⁻¹ from this edge the band is still within 0.05 eV of it, where even the heaviest fitted mass would put it 0.16 eV away. So the band is flatter along that way than the model takes it to be, or has another valley there, and these carriers' values are rough.", "Each band within 0.12 eV of an edge is calculated out to 0.4 Å⁻¹ from it, and interpolated smoothly between the calculated directions. The conductivity mass is from the carriers' mean squared speed in those bands, by Boltzmann's weights. Their kT is set to two fifths of the phonons' energy, so that a parabolic band's current would be carried at that energy.", "For the coupling and the range of masses, a band is taken as a parabola in each direction, which understates α and the polaron's mass where it flattens further out. Where it doesn't reach the phonons' energy, the parabola is fitted where it comes nearest to that, and is rough. In the coupling, a split-off band counts by its Boltzmann factor at 300 K, or is left out if it's over 0.04 eV away and flat in some direction. A polaron's mass is the conductivity mass times the factor that Feynman's whole solution gives for the ellipsoid that best fits its band.", "The remaining notes are on the crystal's structure and ground state.", "Without spin–orbit coupling, a wide gap in r²SCAN of an oxide of Bi is typically within about 10% of the measured edge of absorption."]}, "run_times": {"this_property": ["r²SCAN DFPT Γ-point phonons, permittivity and Born charges with their ground state (20 atoms, 45 k-points, further k-points of its own for the field's response): 74 s on 16 vCPUs (Intel Xeon).", "r²SCAN single point with band energies, 2 runs (20 atoms, 45 k-points): 30 s (bands at 189 k-points) and 36 s (bands at 197 k-points) on 16 vCPUs (Intel Xeon).", "r²SCAN single point with band energies, 4 runs (20 atoms, 45 k-points): from 20 s (bands at 1 k-point) to 28 s (bands at 16 k-points) on 4 vCPUs (Intel Xeon), summing to 1.7 min.", "Together these used 44 vCPU-minutes."]}}